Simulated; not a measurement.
{"formula": "GeAs2Se4", "space_group": "R-3m", "property": "effective masses", "method": {"name": "r²SCAN+rVV10 without spin–orbit coupling or phonons, as the bare bands' conductivity masses, averaged over each edge's carriers at 300 K", "program": "The DFT code and BoltzTraP2 26.3.1", "known_error": "In our tests against HSE06 with spin–orbit coupling, r²SCAN's mean masses were 8% off for the electrons of 12 semiconductors and 13% off for the holes of nine, which were mostly too light."}, "notes": ["A carrier's mass is the harmonic mean over directions.", "The distance to the next band is the least at one k-point, among the states within 0.1 eV of the edge.", "Coordinates of k are in the reciprocal axes of the conventional cell."], "caution": "The crystal's structure or ground state is in some doubt; see the notes after the results.", "values": {"electron_mass_mₑ": 0.17, "electron_masses_by_direction_mₑ": {"in the ab plane": 0.13, "along c": 0.66}, "electron_density_of_states_mass_mₑ": 0.5, "effective_density_of_conduction_states_at_300_K_per_cm3": 8.9e+18, "conduction_bottom_at": "zone-boundary point k = (0, 0, 1.5)", "distance_to_the_next_conduction_band_eV": 0.23, "hole_mass_mₑ": 0.33, "hole_masses_by_direction_mₑ": {"in the ab plane": 0.39, "along c": 0.25}, "hole_density_of_states_mass_mₑ": 1.7, "effective_density_of_valence_states_at_300_K_per_cm3": 5.7e+19, "valence_top_at": "near k = (0.2, 0, 1.05)", "distance_to_the_next_valence_band_eV": 0.27}, "structure": {"cell": {"a": 3.82, "c": 37.699}, "sites": [["Ge", "3a", 0, 0, 0], ["As", "6c", 0, 0, 0.4239], ["Se", "6c", 0, 0, 0.1282], ["Se", "6c", 0, 0, 0.2896]], "relaxed_in": "r²SCAN+rVV10", "starting_structure": "a calculated one, made by putting other elements into a structure from the Materials Project or the Crystallography Open Database and relaxing it with the learned potential PET-OMat"}, "ground_state": {"method": "r²SCAN+rVV10", "program": "dft", "energy_above_hull_meV_per_atom": 73, "magnetic_order": "none"}, "notes_on_the_results": {"notes": ["The remaining notes are on the crystal's structure and ground state.", "At its size, the gap in r²SCAN+rVV10 is typically 20 to 40% too narrow, by our tests, and can be under half the real one."]}, "run_times": {"this_property": ["r²SCAN+rVV10 single point with band energies, 2 runs (7 atoms, 128 k-points): 4 s (bands at 1 k-point) and 8 s (bands at 49 k-points) on 4 vCPUs (AMD EPYC).", "r²SCAN+rVV10 single point with band energies, 5 runs (7 atoms, 128 k-points): from 5 s (bands at 259 k-points) to 10 s (bands at 320 k-points) on 16 vCPUs (AMD EPYC), summing to 37 s.", "BoltzTraP2, band interpolation and Boltzmann transport (7 atoms, 5 bands, 792 irreducible k-points): 34 s on 4 vCPUs (AMD EPYC).", "Together these used 13 vCPU-minutes."]}}